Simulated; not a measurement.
{"formula": "GaGeTe", "space_group": "R-3m", "property": "self-trapping of a carrier as a small polaron", "of": {"carrier": "hole"}, "method": {"name": "r²SCAN+rVV10 supercell at one k-point, searched from several distortions in PBEsol, with the carrier's self-interaction avoided by taking its energy from an orbital of the distorted, neutral cell and its forces from a run with a twentieth of it", "program": "VASP 6.6.1, with our DFT code for the permittivities", "known_error": "In 34 cases in oxides and halides, of which only three were free holes, it agreed with measurement on whether a carrier traps itself."}, "notes": ["A starting distortion around a single atom was calculated for Ge, Te and Ga.", "The values leave out spin–orbit coupling.", "The remaining notes are on the crystal's structure and ground state.", "Without spin–orbit coupling, a narrow gap in r²SCAN+rVV10 of a compound of Sb, Te, Hg or Tl can be too wide as well as too narrow."], "values": {"trapping_energy_eV": 0.0}, "structure": {"cell": {"a": 4.05, "c": 35.078}, "sites": [["Ga", "6c", 0, 0, 0.2472], ["Ge", "6c", 0, 0, 0.178], ["Te", "6c", 0, 0, 0.3835]], "relaxed_in": "r²SCAN+rVV10", "starting_structure": "a calculated one from the Materials Project"}, "ground_state": {"method": "r²SCAN+rVV10", "program": "our DFT code", "energy_above_hull_meV_per_atom": 0, "magnetic_order": "none"}, "notes_on_the_results": {"notes": ["The supercell has 48 atoms, and its images lie 10.7 Å apart. In that cell, at one mean-value k-point, away from Γ, VASP relaxed six starting distortions with PBEsol, in which none bound the hole, and then the likeliest of them with r²SCAN+rVV10. In r²SCAN+rVV10, at that k-point, the undistorted cell's highest filled orbital is 43% on Te, 30% on Ge and 27% on Ga, counting only what lies within spheres about the atoms.", "No self-trapped hole was found. From the likeliest starting structure it spread too far to count as localised in both functionals, even when the forces that it exerts on the atoms were artificially increased. So the trapping energy is given as 0. A large polaron, wider than the cell, isn't ruled out."]}, "run_times": {"this_property": ["Our DFT code, r²SCAN single point, 2 runs (6 atoms): 6 s (64 k-points) and 7 s (338 k-points) on 4 vCPUs (AMD EPYC).", "Our DFT code, r²SCAN single point with band energies, 2 runs (6 atoms, 169 k-points): 9 s (bands at 14 k-points) and 13 s (bands at 88 k-points) on 4 vCPUs (AMD EPYC).", "Our DFT code, r²SCAN DFPT permittivity and Born charges with their ground state (6 atoms, 64 k-points): 5.6 min on 4 vCPUs (AMD EPYC).", "Our DFT code, r²SCAN DFPT Γ-point phonons with their ground state (6 atoms, 64 k-points): 9.0 min on 4 vCPUs (AMD EPYC)."]}}